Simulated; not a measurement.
{"formula": "ScInTe3", "space_group": "Cmc2_1", "property": "point defect", "of": {"defect": "Te vacancy", "site": ["Te", "4a", 0, 0.0582, 0.7542]}, "method": {"name": "DD-RSH-CAM supercell at one k-point, with the atoms held where r²SCAN+rVV10 left them after a search in PBEsol, and corrected for its size", "program": "VASP 6.6.1, with our DFT code for the band gap and the permittivities, and pydefect 0.10.1 for the correction", "known_error": "Seven anion vacancies' levels were 0.2 eV from measured ones on average."}, "notes": ["Charges from +2 to −2 were calculated, in a supercell of 50 atoms whose images lie 11.1 Å apart. There, at one mean-value k-point, away from Γ, VASP relaxed 16 defect structures with PBEsol, and then, with r²SCAN+rVV10, the best at each charge that the defect held. A relaxation stops, often at its first step in the second functional, once it is predicted to gain under 4 meV more in the first or 8 meV in the second, and that gain is counted. One that runs out of steps may have up to 50 meV left. The size correction (after Kumagai and Oba) uses a static permittivity of 9.3 to 18.2 by axis. Of three sites it is on the one that is lowest at a charge of +2, by 0.30 and 0.59 eV in PBEsol. Its other charges were started only there, and on another site its levels may differ.", "Only the nearest neighbours are listed, so longer bonds may be left out.", "The remaining notes are on the crystal's structure and ground state.", "Without spin–orbit coupling, a narrow gap in r²SCAN+rVV10 of a compound of Sb, Te, Hg or Tl can be too wide as well as too narrow.", "With spin–orbit coupling a gap in r²SCAN+rVV10 is usually too narrow, so it needn't be nearer the real one than the gap without."], "caution": "Some of these results are doubtful; see the notes after them.", "values": {"host_band_gap_eV": 1.33, "stable_charges": [2, 0, -2], "further_charges_may_be_stable": true, "transition_levels": [{"charges": "+2/0", "above_valence_band_eV": 0.22, "below_conduction_band_eV": 1.11}, {"charges": "0/-2", "above_valence_band_eV": 1.22, "below_conduction_band_eV": 0.11}]}, "structure": {"cell": {"a": 4.281, "b": 21.829, "c": 7.065}, "sites": [["Sc", "4a", 0, 0.1675, 0], ["In", "4a", 0, 0.3809, 0.0804], ["Te", "4a", 0, 0.0582, 0.7542], ["Te", "4a", 0, 0.2683, 0.2816], ["Te", "4a", 0, 0.3964, 0.695]], "relaxed_in": "r²SCAN+rVV10", "starting_structure": "a calculated one from the Alexandria database"}, "ground_state": {"method": "r²SCAN+rVV10", "program": "our DFT code", "energy_above_hull_meV_per_atom": 18, "magnetic_order": "none"}, "notes_on_the_results": {"notes": ["VASP then ran DD-RSH-CAM on five of the defect's structures and on the perfect cell, with the atoms held. Those are the states that were stable in r²SCAN or might become so, and the hybrid hasn't tested any other charge. The valence-band top is the perfect cell's highest level, moved by r²SCAN's step from its k-point to the true top, and the gap of 1.3 eV is DD-RSH-CAM's by our DFT code. These values leave out spin–orbit coupling, which narrows the ground state's gap by 0.27 eV. DD-RSH-CAM's share of exact exchange falls from 100% at short range to 10% at long range, which is the inverse of the crystal's electronic permittivity, and is half way between at 0.4 Å.", "As the Fermi level rises through the gap, the defect's charge goes from +2 to 0, then −2. (+2/0) lies 0.22 eV above the valence-band top and 1.11 eV below the conduction-band bottom. It takes more than one electron at once (negative U), and there the charge +1 lies 0.64 eV higher. (0/−2) lies 1.22 eV above the valence-band top and 0.11 eV below the conduction-band bottom. It takes more than one electron at once, but there the charge −1 lies 0.01 eV higher, so near that a negative U isn't shown.", "Counting from the valence-band top, the study from r²SCAN+rVV10's energies, in HSE06's gap of 1.2 eV, has (+2/0) at 0.04 eV; (0/−2) at 0.99 eV. That puts (+2/0) 1.12 eV and (0/−2) 0.17 eV below HSE06's conduction-band bottom. Not all of that study's levels are settled.", "At a charge of +2, one In atom nearby moves 1.1 Å away from the site, and then has 4 Te at 2.70 to 3.28 Å, while one other In atom moves 1.0 Å away from the site. At a charge of 0, its 2 nearest In (at first 2.80 Å away) move about 0.5 Å inwards, and its nearest Sc (at first 2.95 Å away) moves about 0.3 Å outwards. At a charge of −2, its 2 nearest In (at first 2.80 Å away) move about 0.6 Å inwards, and its nearest Sc (at first 2.95 Å away) moves about 0.15 Å inwards.", "That near the valence-band top, and at so high a charge, (+2/0) may not lie in the gap at all, given the error of the correction for the cell's size. That near the conduction-band bottom, and at so high a charge, (0/−2) may not lie in the gap at all, given the error of the correction for the cell's size."]}, "run_times": {"this_property": ["Our DFT code, r²SCAN DFPT permittivity and Born charges with their ground state (10 atoms, 60 k-points, 630-point k-mesh for the density and further k-points of its own for the field's response): 88 s on 16 vCPUs (AMD EPYC).", "Our DFT code, RPA@r²SCAN dielectric matrix at one q-point with its ground state (10 atoms, 4 k-points, 1,377 empty bands, 150 eV screening cutoff): 44 s on 16 vCPUs (AMD EPYC).", "Our DFT code, DD-RSH-CAM single point (10 atoms, 80 k-points): 69 s on 32 vCPUs (AMD EPYC).", "Our DFT code, r²SCAN single point, 2 runs (10 atoms): 9 s (36 k-points) and 17 s (120 k-points) on 4 vCPUs (AMD EPYC 9R45).", "Our DFT code, r²SCAN single point with band energies (10 atoms, 60 k-points, bands at 103 k-points): 14 s on 16 vCPUs (AMD EPYC).", "Our DFT code, r²SCAN single point with band energies, 2 runs (10 atoms): 17 s (60 k-points, bands at 16 k-points) and 19 s (80 k-points, bands at 4 k-points) on 4 vCPUs.", "Our DFT code, HSE06 single point (10 atoms, 80 k-points): 1.8 min on 32 vCPUs (AMD EPYC).", "Our DFT code, r²SCAN DFPT Γ-point phonons, permittivity and Born charges with their ground state (10 atoms, 60 k-points, 240-point k-mesh for the density and further k-points of its own for the field's response): 16 min on 4 vCPUs (Intel Xeon Platinum 8488C).", "pydefect, finite-size charge corrections, 20 runs: 2 to 3 s each on 4 vCPUs, summing to 43 s.", "Its runs, timed or not, include those on the perfect crystal, and the semilocal search for the defect's structures."]}}